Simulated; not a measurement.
{"formula": "Eu2AlTiO6", "space_group": "P2_1/c", "property": "band gap", "method": {"name": "HSE06, without phonons or spin–orbit coupling", "program": "dft", "known_error": "We have no test on trivalent europium, whose empty 4f level may set the gap, and in our tests on three chalcogenides of divalent europium, whose gaps start from 4f levels, HSE06 was 1 to 1.5 eV narrower than the measured gap."}, "notes": ["The least direct gap is taken within one spin.", "HSE06 with spin–orbit coupling isn't set up here for magnets.", "Spin–orbit coupling, which is left out, splits a partly filled f shell, and may change this gap markedly.", "Coordinates of k are in the reciprocal axes of the conventional cell.", "The remaining notes are on the crystal's structure and ground state.", "r²SCAN can make the volume of a compound of divalent Eu 5% too small. It also binds trivalent Eu too weakly, by about 0.6 eV for each Eu atom beyond its usual error, in our test against measurement.", "r²SCAN can choose the wrong magnetic order in a metal."], "caution": "The crystal's structure or ground state is in some doubt; see the notes after the results.", "structure": {"cell": {"a": 5.396, "b": 5.39, "c": 9.349, "beta": 125.21}, "sites": [["Eu", "4e", 0.2465, 0.0196, 0.7496], ["Al", "2a", 0, 0, 0], ["Ti", "2d", 0.5, 0, 0.5], ["O", "4e", 0.1933, 0.2271, 0.4725], ["O", "4e", 0.2445, 0.7207, 0.4722], ["O", "4e", 0.3002, 0.0066, 0.2467]], "relaxed_in": "r²SCAN", "starting_structure": "a guess, made by putting other elements into another crystal's structure, and relaxing or resizing it with learned potentials"}, "values": {"band_gap_eV": 0.13, "gap_type": "indirect", "valence_top_at": "zone-boundary point k = (0, 0, 0.5)", "conduction_bottom_at": "zone-boundary point k = (0.5, 0.5, 0)", "least_direct_gap_eV": 0.19, "least_direct_gap_at": "zone-boundary point k = (0.5, 0, 0)", "band_gap_with_spin_orbit_eV": null}, "ground_state": {"method": "r²SCAN", "program": "dft", "energy_above_hull_meV_per_atom": 0, "band_gap_eV": 0.0, "magnetic_order": "ferromagnetic", "kind_of_order_is_decided_in_this_method": false}, "notes_on_the_results": {"notes": ["Both edges belong to the majority spin.", "The remaining notes are on the crystal's structure and ground state.", "Its Eu has a moment of about 6 μB, which marks it as trivalent, or nearly so. The real trivalent ion has no moment in its ground state, since its orbital moment, which is left out here, cancels its spin. r²SCAN also puts its one empty majority-spin 4f level at or just above the Fermi level, which closes any real gap or makes it far too narrow.", "The magnetic order is undecided, since the lowest states are too close to rank with confidence.", "r²SCAN puts europium's filled 4f states too high, which often closes a gap, and then makes its magnetic order unreliable. In that functional the crystal's electrons nearly fill whole bands, so the real one may well be a semiconductor."]}, "run_times": {"this_property": ["HSE06 single point with band energies, 3 runs (20 atoms, 64 k-points, spin-polarised): from 8.4 min (bands at 3 k-points) to 16 min (bands at 5 k-points) on 16 vCPUs, summing to 38 min.", "PBEsol+U single point, 2 runs (20 atoms, 12 k-points, spin-polarised): 17 to 21 s each on 4 vCPUs (Intel Xeon).", "PBEsol+U search for the lowest filling of the orbitals (20 atoms, 12 k-points, spin-polarised, light settings): 2.0 min on 4 vCPUs (Intel Xeon).", "Together these used 10 vCPU-hours."]}}